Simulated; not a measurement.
{"material": "amorphous SiO₂/largely crystalline HfO₂ with an oxide layer of 75% Sn and 25% Tm", "family": "dipole layers between amorphous silica and largely crystalline hafnia", "design": {"dopant": "Sn", "codopant": "Tm", "share": 25}, "added_cations_1e14_per_cm2": {"Sn": 5.44, "Tm": 1.81}, "method": "Learned potentials made this structure. NEP89 quenched the two films, and PET-MAD relaxed them, and then, with every mass set to 25 u, melted the middle of the stack at 5000 K, held it at 3200 K for 4.5 ps, cooled it to 1400 K in 9 ps and then to 100 K, and relaxed it. r²SCAN in our DFT code at 500 eV (PAW, Γ point, dipole correction) then relaxed it for up to 12 steps, towards 0.12 eV/Å. Atoms tagged 0 stayed where the potentials put them, and those tagged 2 moved as one body. The undoped stacks' and crystalline oxides' values were calculated beforehand in our DFT code, with the same PAW files. A threshold shift is the vacuum step of a blank, which is the same stack with a layer of HfO₂, less this stack's. The learned potential is poor for open 4f shells, so it melted Lu in place of Tm, and only the DFT relaxation tells the two apart. There Tm is trivalent, with its 4f electrons held in the core, so their levels are left out of the gap.", "check_against_measurements": "This method missed its check: for six elements, differences between mean shifts were 0.32 V off, where 0.25 was allowed and predicting no change gives 0.44. That supports a large change's direction, and not its size. The other quantities are unchecked. No measured shift was compared for Sn. No measured shift was compared for Tm.", "limits": "There is no silicon channel, gate metal or fixed charge, and the layer was put at the interface by hand. The potentials have no explicit long-range electrostatics. PET-MAD's energies favour large dipoles more than r²SCAN's do, so it probably exaggerates differences between layers. The slab's free faces can set its gap. The melt's height is fixed by an assumed volume for each oxide, which the added thickness mostly repeats.", "note": "This is one small glass. Its step scatters from glass to glass by 0.6 to 1.2 V, depending on the layer, so only the mean of many is a prediction. A state's shares are as our DFT code divides it among the atoms, and another division would give other shares.", "caution": "Some of these results are doubtful; see the notes after them.", "zero_of_the_shifts": "The blank only adds HfO₂ to HfO₂, which should shift nothing, yet its vacuum step lies 0.26 ± 0.05 V from that of the stack with no layer, for an unknown cause. So the zero of these shifts is unsure by about that much, and those from the blank were mostly more negative than the measured ones. This layer's mean shift is negative from the blank and positive from the stack with no layer, so the calculation doesn't show which way it moves a threshold.", "threshold_shift_of_all_cells_V": {"mean": -0.07, "standard_error": 0.075, "cells": 117, "mean_from_the_stack_with_no_layer": 0.19}, "r2SCAN": {"vacuum_step_hafnia_less_silica_eV": -1.317, "slab_gap_eV": 2.655, "highest_filled_state_shares": {"O": 0.96, "Si": 0.0, "Hf": 0.04, "Sn": 0.0, "Tm": 0.0}, "lowest_empty_state_shares": {"O": 0.53, "Si": 0.01, "Hf": 0.04, "Sn": 0.4, "Tm": 0.01}, "threshold_shift_V": -1.069, "largest_force_left_eV_per_angstrom": 0.118, "dopants": {"Sn": {"effective_coordination_number": 4.44, "oxygen_bond_angstrom": 1.997, "share_of_its_oxygens_on_Si": 0.33, "share_of_its_oxygens_on_Hf": 0.62}, "Tm": {"effective_coordination_number": 5.22, "oxygen_bond_angstrom": 2.201, "share_of_its_oxygens_on_Si": 0.3, "share_of_its_oxygens_on_Hf": 0.8}}, "Si_O_Si_bridges": 41, "oxygens_on_one_Si": 14, "O_O_bonds": 0}, "structure_from_the_learned_potentials": {"cell_angstrom": [10.5, 10.5, 29.0], "elements": "O Si Si Si O O O Si O O O Si Si O Si O Si Si Si O Si O O Si O O O Si Si O O O O O Si O O Si O O Si O O O O Si O O Si O O O O Si O Si O O O Si Si O O Si O O O O O O O O Hf O O Hf O O O O Hf O O Hf Hf O Hf O O O Hf O Hf O O O O O Hf O Hf O O O Hf O O Hf O O Hf Hf O O Hf O O O O Hf Hf O O O O Hf O Hf O O Hf O O O Hf O O O Hf O Hf O O Hf Sn Tm Sn O Sn O O O O O O Tm O O O O O Sn O O Sn O Sn", "tags": "11100011111001000110111001011001110001011000001100101011000001110010000121212211121221122211111221212111221211112122221122111122221211222222112111111111111111111111111", "positions_angstrom": [[2.709, 4.16, 12.117], [3.352, 4.968, 10.886], [6.338, 7.464, 9.015], [1.159, 3.825, 5.807], [6.919, 7.622, 5.823], [6.469, 1.469, 6.044], [10.03, 4.243, 9.806], [8.866, 3.54, 10.794], [10.216, 10.283, 12.338], [7.862, 0.432, 11.055], [2.329, 9.766, 12.984], [8.874, 3.632, 6.133], [10.361, 4.846, 8.308], [4.222, 0.892, 13.646], [3.841, 4.795, 5.611], [1.033, 4.197, 7.394], [7.846, 0.888, 6.722], [7.235, 1.193, 9.725], [4.706, 10.062, 9.734], [4.77, 3.497, 5.212], [7.735, 6.224, 11.473], [10.093, 0.886, 9.909], [6.303, 5.391, 15.129], [8.081, 8.376, 6.707], [1.217, 0.791, 8.044], [7.971, 4.607, 11.58], [1.856, 8.238, 7.225], [4.85, 2.146, 14.449], [0.644, 10.378, 9.245], [8.982, 2.022, 6.426], [10.392, 9.069, 8.676], [4.634, 5.732, 11.502], [5.485, 8.644, 9.731], [6.956, 6.592, 12.894], [2.26, 1.358, 6.941], [3.602, 4.779, 7.21], [3.718, 9.927, 8.434], [9.418, 0.781, 11.366], [2.317, 4.683, 5.019], [7.782, 2.717, 9.901], [3.228, 0.471, 12.403], [7.567, 8.204, 8.266], [1.594, 2.268, 5.792], [10.159, 4.002, 5.181], [4.715, 6.122, 5.289], [6.066, 3.047, 6.095], [2.136, 5.922, 10.328], [5.66, 0.887, 9.617], [0.318, 7.854, 7.7], [0.245, 6.421, 8.474], [1.489, 9.727, 10.477], [8.157, 9.908, 6.166], [1.705, 10.144, 15.55], [4.162, 3.597, 8.153], [9.572, 2.39, 11.832], [3.274, 6.344, 15.716], [7.372, 3.883, 5.571], [3.384, 2.216, 7.754], [7.768, 0.681, 8.307], [3.17, 9.232, 7.058], [5.41, 7.195, 6.299], [3.91, 3.996, 9.682], [6.831, 6.463, 10.152], [1.083, 9.373, 12.044], [5.585, 6.609, 7.814], [2.811, 0.039, 6.165], [4.059, 10.338, 11.173], [9.612, 7.793, 6.579], [8.996, 4.578, 7.455], [4.389, 8.449, 6.367], [5.712, 3.369, 7.667], [0.053, 4.706, 12.429], [4.166, 0.012, 23.553], [0.339, 7.985, 17.391], [5.639, 0.013, 22.168], [8.696, 9.967, 19.903], [2.874, 8.77, 23.925], [8.159, 7.011, 21.973], [8.127, 6.633, 17.114], [7.443, 5.239, 20.083], [0.778, 3.644, 19.379], [8.162, 3.512, 21.975], [6.839, 8.954, 20.345], [4.166, 3.513, 23.555], [6.75, 5.265, 22.459], [5.656, 7.138, 18.668], [1.218, 3.152, 12.799], [5.634, 7.014, 22.165], [0.067, 1.762, 23.976], [0.067, 8.764, 23.978], [5.606, 10.441, 19.388], [3.968, 5.072, 16.491], [7.463, 3.308, 19.499], [4.11, 9.22, 19.911], [4.459, 5.241, 20.541], [2.913, 0.014, 21.967], [5.314, 8.761, 23.981], [9.41, 2.924, 19.11], [9.418, 3.512, 23.556], [7.502, 10.359, 18.374], [1.5, 5.267, 22.454], [4.154, 1.323, 19.8], [5.565, 3.541, 18.712], [6.862, 1.554, 20.319], [1.504, 1.765, 22.452], [0.382, 7.016, 22.163], [1.409, 8.807, 20.378], [6.754, 1.763, 22.461], [2.623, 6.939, 18.791], [5.101, 10.363, 17.289], [0.759, 7.076, 19.346], [4.142, 7.091, 19.945], [5.638, 3.514, 22.168], [0.886, 2.688, 17.428], [1.503, 8.765, 22.451], [0.387, 0.014, 22.162], [0.065, 5.264, 23.978], [5.312, 5.264, 23.981], [1.561, 1.909, 20.327], [3.994, 3.441, 19.967], [9.416, 7.013, 23.555], [8.164, 0.007, 21.975], [10.313, 0.047, 18.933], [3.679, 6.325, 14.16], [2.694, 3.788, 18.554], [2.411, 0.053, 19.915], [2.911, 3.515, 21.971], [9.421, 0.011, 23.554], [8.125, 5.265, 23.929], [8.127, 1.765, 23.93], [7.501, 7.067, 15.128], [2.871, 5.269, 23.925], [6.904, 8.881, 15.307], [1.239, 5.306, 20.423], [6.752, 8.763, 22.458], [2.907, 7.022, 21.969], [0.386, 3.515, 22.163], [2.875, 1.766, 23.924], [4.163, 7.015, 23.554], [5.315, 1.763, 23.981], [10.184, 6.141, 16.387], [1.716, 5.741, 15.908], [8.125, 8.762, 23.931], [2.35, 3.682, 16.366], [5.231, 5.417, 13.352], [5.783, 3.809, 16.541], [0.396, 9.999, 17.082], [9.39, 7.034, 14.806], [3.418, 9.7, 16.455], [5.016, 3.451, 13.54], [9.198, 8.006, 19.577], [0.002, 5.422, 18.319], [6.259, 1.835, 15.194], [1.543, 3.068, 14.69], [3.978, 2.534, 15.833], [7.105, 0.169, 16.264], [2.287, 10.232, 17.993], [2.171, 1.593, 11.968], [0.906, 7.838, 12.364], [3.627, 7.786, 16.317], [9.594, 4.3, 15.891], [0.471, 6.258, 11.369], [9.359, 0.7, 16.311], [7.536, 2.847, 17.427], [9.456, 2.65, 16.926], [9.13, 6.958, 11.175], [7.548, 6.961, 19.06]]}, "structure_after_r2SCAN": {"cell_angstrom": [10.5, 10.5, 29.0], "elements": "O Si Si Si O O O Si O O O Si Si O Si O Si Si Si O Si O O Si O O O Si Si O O O O O Si O O Si O O Si O O O O Si O O Si O O O O Si O Si O O O Si Si O O Si O O O O O O O O Hf O O Hf O O O O Hf O O Hf Hf O Hf O O O Hf O Hf O O O O O Hf O Hf O O O Hf O O Hf O O Hf Hf O O Hf O O O O Hf Hf O O O O Hf O Hf O O Hf O O O Hf O O O Hf O Hf O O Hf Sn Tm Sn O Sn O O O O O O Tm O O O O O Sn O O Sn O Sn", "tags": "11100011111001000110111001011001110001011000001100101011000001110010000121212211121221122211111221212111221211112122221122111122221211222222112111111111111111111111111", "positions_angstrom": [[2.745, 4.238, 12.102], [3.381, 5.02, 10.852], [6.342, 7.46, 9.001], [1.159, 3.825, 5.807], [6.919, 7.622, 5.823], [6.469, 1.469, 6.044], [10.055, 4.216, 9.794], [8.868, 3.559, 10.766], [10.229, 10.345, 12.347], [7.867, 0.466, 11.058], [2.356, 9.866, 12.948], [8.874, 3.632, 6.133], [10.361, 4.846, 8.308], [4.254, 1.011, 13.551], [3.841, 4.795, 5.611], [1.033, 4.197, 7.394], [7.846, 0.888, 6.722], [7.235, 1.208, 9.718], [4.722, 10.058, 9.713], [4.77, 3.497, 5.212], [7.822, 6.273, 11.395], [10.086, 0.9, 9.901], [6.406, 5.502, 14.978], [8.081, 8.376, 6.707], [1.217, 0.791, 8.044], [8.029, 4.658, 11.566], [1.856, 8.238, 7.225], [4.926, 2.277, 14.3], [0.632, 10.386, 9.238], [8.982, 2.022, 6.426], [10.392, 9.069, 8.676], [4.682, 5.797, 11.399], [5.499, 8.639, 9.726], [7.034, 6.714, 12.776], [2.26, 1.358, 6.941], [3.602, 4.779, 7.21], [3.718, 9.927, 8.434], [9.424, 0.823, 11.361], [2.317, 4.683, 5.019], [7.765, 2.74, 9.9], [3.253, 0.55, 12.325], [7.567, 8.204, 8.266], [1.594, 2.268, 5.792], [10.159, 4.002, 5.181], [4.715, 6.122, 5.289], [6.066, 3.047, 6.095], [2.174, 5.992, 10.308], [5.665, 0.892, 9.6], [0.318, 7.854, 7.7], [0.245, 6.421, 8.474], [1.485, 9.753, 10.471], [8.157, 9.908, 6.166], [1.759, 10.238, 15.381], [4.162, 3.597, 8.153], [9.583, 2.432, 11.812], [3.367, 6.476, 15.585], [7.372, 3.883, 5.571], [3.384, 2.216, 7.754], [7.768, 0.681, 8.307], [3.17, 9.232, 7.058], [5.41, 7.195, 6.299], [3.896, 3.998, 9.676], [6.894, 6.445, 10.091], [1.099, 9.439, 12.046], [5.585, 6.609, 7.814], [2.811, 0.039, 6.165], [4.086, 10.332, 11.152], [9.612, 7.793, 6.579], [8.996, 4.578, 7.455], [4.389, 8.449, 6.367], [5.712, 3.369, 7.667], [0.104, 4.79, 12.448], [4.236, 0.122, 23.372], [0.415, 8.088, 17.215], [5.708, 0.123, 21.987], [8.765, 10.102, 19.724], [2.944, 8.88, 23.744], [8.228, 7.121, 21.792], [8.201, 6.735, 16.965], [7.527, 5.348, 19.9], [0.866, 3.755, 19.225], [8.232, 3.622, 21.794], [6.924, 9.065, 20.162], [4.236, 3.622, 23.374], [6.82, 5.375, 22.278], [5.733, 7.254, 18.516], [1.244, 3.202, 12.727], [5.703, 7.124, 21.984], [0.137, 1.872, 23.795], [0.137, 8.874, 23.797], [5.68, 10.549, 19.194], [4.076, 5.205, 16.343], [7.557, 3.407, 19.332], [4.194, 9.328, 19.724], [4.549, 5.355, 20.374], [2.983, 0.123, 21.786], [5.384, 8.871, 23.8], [9.498, 3.034, 18.936], [9.488, 3.622, 23.375], [7.578, 10.466, 18.191], [1.57, 5.377, 22.273], [4.247, 1.431, 19.628], [5.668, 3.643, 18.55], [6.965, 1.65, 20.142], [1.573, 1.874, 22.271], [0.452, 7.126, 21.982], [1.489, 8.921, 20.195], [6.823, 1.872, 22.28], [2.689, 7.04, 18.609], [5.175, 10.498, 17.093], [0.83, 7.184, 19.172], [4.197, 7.199, 19.77], [5.708, 3.624, 21.987], [0.984, 2.801, 17.281], [1.572, 8.875, 22.27], [0.457, 0.124, 21.981], [0.135, 5.374, 23.797], [5.382, 5.374, 23.8], [1.634, 2.014, 20.151], [4.096, 3.559, 19.796], [9.486, 7.123, 23.374], [8.234, 0.116, 21.794], [10.384, 0.156, 18.747], [3.795, 6.481, 14.031], [2.785, 3.907, 18.4], [2.5, 0.164, 19.738], [2.981, 3.625, 21.79], [9.491, 0.12, 23.373], [8.194, 5.375, 23.748], [8.197, 1.875, 23.749], [7.589, 7.193, 14.984], [2.941, 5.379, 23.744], [7.03, 9.014, 15.158], [1.311, 5.421, 20.251], [6.822, 8.873, 22.277], [2.976, 7.132, 21.788], [0.456, 3.625, 21.982], [2.944, 1.876, 23.743], [4.233, 7.125, 23.372], [5.385, 1.872, 23.8], [10.277, 6.242, 16.208], [1.814, 5.848, 15.743], [8.194, 8.872, 23.75], [2.454, 3.814, 16.233], [5.318, 5.536, 13.233], [5.896, 3.92, 16.369], [0.477, 10.096, 16.919], [9.47, 7.134, 14.64], [3.492, 9.845, 16.259], [5.106, 3.566, 13.375], [9.273, 8.133, 19.4], [0.09, 5.529, 18.14], [6.346, 1.967, 15.013], [1.613, 3.126, 14.597], [4.078, 2.675, 15.689], [7.219, 0.323, 16.091], [2.378, 10.37, 17.806], [2.211, 1.664, 11.843], [0.927, 7.907, 12.391], [3.697, 7.927, 16.186], [9.671, 4.4, 15.724], [0.542, 6.323, 11.384], [9.472, 0.823, 16.126], [7.637, 2.912, 17.259], [9.567, 2.76, 16.768], [9.216, 6.982, 11.043], [7.623, 7.088, 18.906]]}, "notes_on_the_results": {"known_limit": "Where our DFT code holds a lanthanide's 4f shell in the core, it uses pslibrary's PAW files with an added f projector. That projector was set by agreement with VASP, so a repeat in VASP isn't wholly independent. "}, "run_times": ["melt and quench of 2 cells with the learned potential PET-MAD, 64 runs (167 atoms): 2,134 to 5,450 s each on 4 vCPUs (AMD EPYC, Intel Xeon).", "r²SCAN relaxation in our DFT code, 127 runs (167 atoms): 148 to 1,973 s each on 16 vCPUs (AMD EPYC, Intel Xeon).", "HSE06 single point in our DFT code, 4 runs (167 atoms): 492 to 807 s each on 16 vCPUs (AMD EPYC)."]}